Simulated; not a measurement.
{"property": "hyperfine couplings of a paramagnetic defect, as ESR and ENDOR would see them", "host": "4H-SiC", "formula": "SiC", "defect": "C on a site of Si next to F on a site of C", "symbol": "C_Si–F_C", "charge": 0, "spin_S": "1/2", "lies_on": "the hexagonal site of Si and the quasi-cubic site of C", "method": "Every coupling is calculated by DFT, and not measured, in the plane-wave PAW program VASP 6.6.1 (a patched build), with the tensors as in Szász, Hornos, Marsman and Gali (Phys. Rev. B 88, 075202). Each is under its method's name: the screened hybrid HSE06; DD-PBE0, an unscreened hybrid with a share of 1/ε∞ = 0.151 of exact exchange (with ε∞ from r²SCAN in our DFT code); the meta-GGA r²SCAN; or the GGA PBEsol. With less exact exchange a trapped carrier tends to spread further. The cell has 160 sites, on r²SCAN's lattice from our DFT code, with the Γ point alone, a cutoff of 400 eV and the PAW files C, F and Si_GW. The starting structure and the spin came from an earlier search over sites, shapes and spins, in r²SCAN and HSE06 in our DFT code. HSE06 relaxed it at that spin, aiming at forces under 0.05 eV/Å. Each method was then made self-consistent at that one structure and spin, from HSE06's orbitals. To show the one k-point's error, which is probably smaller in the hybrids, PBEsol was also run on a 2×2×2 Monkhorst–Pack mesh. The contact term includes VASP's perturbative term for the core's polarisation at C and F, which VASP finds with a GGA's potential in every method. It leaves out the frozen core's polarisation at Si. The calculation is scalar-relativistic, with no spin–orbit coupling, and so has no g shift and no orbital term. It has no vibrations either. Nuclear spins, moments and abundances are from EasySpin's table, after Stone (IAEA INDC(NDS)-0658 and 0650).", "lab_check": "For nuclei other than transition-metal guests' own, the method passed its check against 73 measured couplings of 45 centres: HSE06's median error in a coupling's size was 7%, with 65 within 30%. DD-PBE0's was 7%, r²SCAN's 10% and PBEsol's 19%. HSE06's median error in 16 measured quadrupole couplings' sizes was 8%, and 58 of 71 centres had the point group of their source's model. Signs weren't checked, and many of the measured values were read from abstracts or from others' tables. Another 8 measured centres have no finished calculation.", "known_error": "In tests in HSE06 on a few centres, the largest coupling of the atom with the most spin changed by up to 7% in a cell twice as large (5 centres, in SiC, AlN, Si₃N₄ and HfO₂), by up to 3% with a higher cutoff and finer grids (9 centres), and by under 1% when relaxed further (10). In the first two of those tests, weaker couplings changed by up to 11% and 6%. All of those were at the Γ point. For five more centres in smaller cells of InGaZnO₄, In₂O₃ and ZnO, three of them at a mean-value point, the higher cutoff and finer grids changed none by over 4%. In narrower gaps the spin reaches further, and the errors are larger: for Se⁺ in Si, in PBEsol, 512 sites on a mesh changed the nearest Si's coupling by about 20%, and a weaker one by over a factor of two. Each PAW file was tested on a few small radicals or free ions, against all-electron X2C in PySCF in the same functional, with the coupling's operator by our own code. Each isotope below has VASP's error in a for the worst test with s-like spin, and for the worst with pure p or d spin, whose a comes from polarisation alone, where there was such a test. Those errors are percentages of the all-electron HSE06 value, and a positive one lies on the side away from zero. With p or d spin, much of r²SCAN's and PBEsol's difference from HSE06 in a is this error in the core's treatment, so b and the atoms' spins compare the functionals more fairly. The field gradients weren't tested in that way. Quadrupole couplings of B, Zn, Ga, Ge and In may be somewhat off. Searching 61 defects again, with three times the random moves, found a lower state at 7 of their 183 stable charges (4%).", "definitions": "Couplings are for H = S·A·I, with the state's whole spin S, and include the sign of the isotope's magnetic moment. The isotropic part a is the contact term. The axial part b is half of the dipolar principal value of largest size, so an axial tensor has a + 2b along its axis and a − b across it. At g = 2, 28.0 MHz splits a line by 1 mT. Vzz is the electric field gradient's principal value of largest size, and η is |Vxx − Vyy|/|Vzz|. In the methods other than HSE06, b and Vzz are from the principal values whose axes lie nearest to HSE06's. An atom's spin is the net spin, in electrons, of all the space that is nearer to it than to any other atom, so a vacancy's is shared among its neighbours. The parts by angular momentum are those within its PAW sphere, which misses much of a diffuse orbital and can take in some of a neighbour's. Places are in Å from the defect's middle. They and the axes are in the Cartesian frame of the primitive cell below. A small v is a vacancy.", "structure_in_HSE06": {"in_words": "One F lies 0.77 Å from a 4-fold site of C, with 1 Si at 1.62 Å. One C lies 0.58 Å from a 4-fold site of Si, with 3 C at 1.57 Å. Those two atoms are 2.40 Å apart.", "atoms_as_element_x_y_z_spin": ["F 0.00 0.95 -0.73 0.01", "C 0.00 -0.95 0.73 0.60", "C 1.35 -1.28 0.01 0.01", "C -1.35 -1.29 0.01 0.01", "C 0.00 -0.51 2.24 0.00", "Si 0.00 1.32 -2.31 0.00", "Si -1.37 2.37 0.64 0.01", "Si 1.38 2.38 0.64 0.01", "C -1.56 0.45 -2.70 0.01", "C 1.57 0.46 -2.69 0.01", "Si 1.52 -3.09 0.56 0.04", "Si -1.52 -3.10 0.55 0.04"]}, "spin_on_all_atoms_by_element": {"HSE06": {"C": 0.74, "F": 0.01, "Si": 0.24}, "DD-PBE0": {"C": 0.73, "F": 0.01, "Si": 0.25}, "r²SCAN": {"C": 0.74, "F": 0.01, "Si": 0.25}, "PBEsol": {"C": 0.7, "F": 0.01, "Si": 0.28}, "PBEsol on the mesh": {"C": 0.7, "F": 0.01, "Si": 0.28}}, "isotopes": {"¹³C": {"I": "1/2", "γ/2π_MHz/T": 10.708, "natural_abundance_percent": 1.07, "tests_on_radicals": {"with s-like spin": {"all_electron_a_in_HSE06_MHz": 288, "VASP's_error_percent": {"HSE06": 1, "r²SCAN": 9, "PBEsol": 5}}, "with pure p spin": {"all_electron_a_in_HSE06_MHz": 83.2, "VASP's_error_percent": {"HSE06": 5, "r²SCAN": 40, "PBEsol": 19}}, "VASP's_error_in_b_in_HSE06_percent": 3}}, "¹⁹F": {"I": "1/2", "γ/2π_MHz/T": 40.078, "natural_abundance_percent": 100.0, "tests_on_radicals": {"with s-like spin": {"all_electron_a_in_HSE06_MHz": 999, "VASP's_error_percent": {"HSE06": -1, "r²SCAN": 7, "PBEsol": 0}}, "with pure p spin": {"all_electron_a_in_HSE06_MHz": 153, "VASP's_error_percent": {"HSE06": 32, "r²SCAN": 205, "PBEsol": 59}}, "VASP's_error_in_b_in_HSE06_percent": 1}}, "²⁹Si": {"I": "1/2", "γ/2π_MHz/T": -8.465, "natural_abundance_percent": 4.6832, "tests_on_radicals": {"with s-like spin": {"all_electron_a_in_HSE06_MHz": -416, "VASP's_error_percent": {"HSE06": 1, "r²SCAN": -5, "PBEsol": 2}}, "with pure p spin": {"all_electron_a_in_HSE06_MHz": -145, "VASP's_error_percent": {"HSE06": 3, "r²SCAN": -15, "PBEsol": 8}}, "VASP's_error_in_b_in_HSE06_percent": -1}}}, "about_the_shells": "No symmetry was imposed on the runs. The approximate point group has those of the crystal's operations that keep the nearby atoms within 0.07 Å (0.2 Å in a flexible network, if its bonds match), and the main spins and their couplings within 15%, in HSE06 or on a mesh if one was run. Spins and tensors are averaged over it, since the supercell and its k-point often have less symmetry than the defect. Where they split like nuclei by more than that, the group found is too low. A shell is the nuclei of one element that lie about as far from the defect's middle and whose principal values match within about 5% of the largest, by symmetry or by chance. Its values are their mean, and its place, neighbours and axis are those of one of them. Only the defect's own atoms, those with the most spin and the most strongly coupled are given, and none that lies nearly as close to the defect's image in the next cell. The values are for one frozen structure, whose spin can be gathered on fewer atoms than ESR finds. A real centre that hops or tunnels between like distortions shows their average, and one on another of the host's sites may differ.", "approximate_point_group": "Cs", "shells": [{"nucleus": "¹³C", "count": 1, "role": "the defect's own and the one with the most spin in HSE06", "place_Å": "0.00 -0.95 0.73", "neighbours": "3 C at 1.57 Å", "spin_on_each_atom": {"HSE06": 0.598, "DD-PBE0": 0.568, "r²SCAN": 0.606, "PBEsol": 0.482, "PBEsol on the mesh": 0.492}, "spin_in_its_sphere_in_HSE06": {"s": 0.027, "p": 0.348}, "isotropic_a_MHz": {"HSE06": 109, "DD-PBE0": 94.1, "r²SCAN": 166, "PBEsol": 65.6, "PBEsol on the mesh": 67.1}, "core's_part_of_a_in_HSE06_MHz": -77.3, "axial_b_MHz": {"HSE06": 63.8, "DD-PBE0": 61.3, "r²SCAN": 67.6, "PBEsol": 51.9, "PBEsol on the mesh": 53.0}, "principal_values_in_HSE06_MHz": [237, 45.4, 45.3], "axis_of_b_in_HSE06": "0.00 0.94 -0.33"}, {"nucleus": "¹⁹F", "count": 1, "role": "the defect's own", "place_Å": "0.00 0.95 -0.73", "from_the_nearest_atom_with_the_most_spin_Å": 2.4, "neighbours": "1 Si at 1.62 Å", "spin_on_each_atom": {"HSE06": 0.015, "DD-PBE0": 0.014, "r²SCAN": 0.015, "PBEsol": 0.014, "PBEsol on the mesh": 0.015}, "spin_in_its_sphere_in_HSE06": {"s": 0.001, "p": 0.005}, "isotropic_a_MHz": {"PBEsol": 28.9, "PBEsol on the mesh": 46.2}, "core's_part_of_a_in_HSE06_MHz": -7.21, "axial_b_MHz": {"HSE06": 14.0, "DD-PBE0": 13.5, "r²SCAN": 14.7, "PBEsol": 12.4, "PBEsol on the mesh": 13.2}, "principal_values_in_HSE06_MHz": [84.2, 43.0, 41.3], "axis_of_b_in_HSE06": "0.00 0.91 -0.42"}, {"nucleus": "²⁹Si", "count": 1, "place_Å": "0.00 1.34 3.00", "from_the_nearest_atom_with_the_most_spin_Å": 3.22, "neighbours": "4 C at 1.87 to 2.00 Å", "spin_on_each_atom": {"HSE06": 0.04, "DD-PBE0": 0.04, "r²SCAN": 0.042, "PBEsol": 0.04, "PBEsol on the mesh": 0.04}, "spin_in_its_sphere_in_HSE06": {"s": 0.008, "p": 0.021, "d": 0.001}, "isotropic_a_MHz": {"HSE06": -73.4, "DD-PBE0": -71.7, "r²SCAN": -81.1, "PBEsol": -66.8, "PBEsol on the mesh": -73.9}, "axial_b_MHz": {"HSE06": -7.39, "DD-PBE0": -7.35, "r²SCAN": -7.4, "PBEsol": -7.08, "PBEsol on the mesh": -6.98}, "principal_values_in_HSE06_MHz": [-88.2, -66.2, -65.8], "axis_of_b_in_HSE06": "0.00 0.92 0.40"}, {"nucleus": "²⁹Si", "count": 2, "place_Å": "-1.52 -3.10 0.55", "from_the_nearest_atom_with_the_most_spin_Å": 2.64, "neighbours": "4 C at 1.88 to 1.90 Å", "spin_on_each_atom": {"HSE06": 0.035, "DD-PBE0": 0.036, "r²SCAN": 0.034, "PBEsol": 0.037, "PBEsol on the mesh": 0.038}, "spin_in_its_sphere_in_HSE06": {"s": 0.006, "p": 0.007, "d": 0.008}, "isotropic_a_MHz": {"HSE06": -60.5, "DD-PBE0": -59.4, "r²SCAN": -63.7, "PBEsol on the mesh": -58.7}, "axial_b_MHz": {"HSE06": -3.39, "DD-PBE0": -3.28, "r²SCAN": -3.51, "PBEsol": -2.87, "PBEsol on the mesh": -2.95}, "principal_values_in_HSE06_MHz": [-67.2, -58.0, -56.2], "axis_of_b_in_HSE06": "-0.34 0.82 -0.46"}, {"nucleus": "¹³C", "count": 1, "place_Å": "0.00 -0.51 2.24", "from_the_nearest_atom_with_the_most_spin_Å": 1.57, "neighbours": "1 C at 1.57 Å and 3 Si at 1.91 to 2.00 Å", "spin_on_each_atom": {"HSE06": 0.0, "DD-PBE0": 0.004, "r²SCAN": -0.006, "PBEsol": 0.013, "PBEsol on the mesh": 0.014}, "spin_in_its_sphere_in_HSE06": {"s": -0.004, "p": -0.017}, "isotropic_a_MHz": {"HSE06": -25.7, "DD-PBE0": -22.3, "r²SCAN": -22.7, "PBEsol": -16.0, "PBEsol on the mesh": -16.6}, "core's_part_of_a_in_HSE06_MHz": 2.94, "axial_b_MHz": {"HSE06": 0.56, "DD-PBE0": 0.6, "r²SCAN": 0.51, "PBEsol": 0.88, "PBEsol on the mesh": 0.91}, "principal_values_in_HSE06_MHz": [-26.8, -25.7, -24.5]}, {"nucleus": "²⁹Si", "count": 2, "place_Å": "-1.53 -1.32 3.04", "from_the_nearest_atom_with_the_most_spin_Å": 2.8, "neighbours": "4 C at 1.88 to 1.91 Å", "spin_on_each_atom": {"HSE06": 0.013, "DD-PBE0": 0.013, "r²SCAN": 0.013, "PBEsol": 0.013, "PBEsol on the mesh": 0.014}, "spin_in_its_sphere_in_HSE06": {"s": 0.003, "p": 0.005, "d": 0.001}, "isotropic_a_MHz": {"HSE06": -22.8, "DD-PBE0": -22.2, "r²SCAN": -24.3, "PBEsol": -20.6, "PBEsol on the mesh": -22.3}, "axial_b_MHz": {"HSE06": -1.91, "DD-PBE0": -1.85, "r²SCAN": -1.91, "PBEsol": -1.65, "PBEsol on the mesh": -1.75}, "principal_values_in_HSE06_MHz": [-26.6, -21.2, -20.7], "axis_of_b_in_HSE06": "0.92 0.24 -0.31"}, {"nucleus": "²⁹Si", "count": 2, "place_Å": "-2.96 -0.39 0.57", "from_the_nearest_atom_with_the_most_spin_Å": 3.02, "neighbours": "4 C at 1.89 to 1.93 Å", "spin_on_each_atom": {"HSE06": 0.013, "DD-PBE0": 0.014, "r²SCAN": 0.014, "PBEsol": 0.014, "PBEsol on the mesh": 0.014}, "spin_in_its_sphere_in_HSE06": {"s": 0.003, "p": 0.004, "d": 0.002}, "isotropic_a_MHz": {"HSE06": -21.1, "DD-PBE0": -21.1, "r²SCAN": -22.4, "PBEsol": -21.5, "PBEsol on the mesh": -19.3}, "axial_b_MHz": {"HSE06": -1.64, "DD-PBE0": -1.6, "r²SCAN": -1.7, "PBEsol": -1.46, "PBEsol on the mesh": -1.43}, "principal_values_in_HSE06_MHz": [-24.3, -19.8, -19.0], "axis_of_b_in_HSE06": "0.82 -0.30 -0.49"}, {"nucleus": "¹³C", "count": 2, "place_Å": "-1.35 -1.29 0.01", "from_the_nearest_atom_with_the_most_spin_Å": 1.57, "neighbours": "1 C at 1.57 Å and 3 Si at 1.90 to 1.95 Å", "spin_on_each_atom": {"HSE06": 0.015, "DD-PBE0": 0.018, "r²SCAN": 0.009, "PBEsol": 0.026, "PBEsol on the mesh": 0.026}, "spin_in_its_sphere_in_HSE06": {"s": -0.003, "p": -0.008}, "isotropic_a_MHz": {"HSE06": -19.1, "DD-PBE0": -16.3, "r²SCAN": -16.0, "PBEsol": -10.6, "PBEsol on the mesh": -11.8}, "core's_part_of_a_in_HSE06_MHz": 1.06, "axial_b_MHz": {"HSE06": 1.82, "DD-PBE0": 1.91, "r²SCAN": 1.61, "PBEsol": 2.19, "PBEsol on the mesh": 2.11}, "principal_values_in_HSE06_MHz": [-21.9, -19.9, -15.4], "axis_of_b_in_HSE06": "-0.16 0.95 -0.26"}], "agreement_between_methods": {"about": "Each is against HSE06. The overlap is 1 − Σ|s − s′|/Σ(|s| + |s′|) over all atoms, and is 1 where their spins are the same. The counts and the mean are over the shells above that have a principal value of 5 MHz or more in HSE06, and the mean is of the changes' sizes, in the principal value whose axis lies nearest to that of HSE06's largest.", "DD-PBE0": {"overlap_of_the_atoms'_spins": 0.97, "shells_with_the_same_sign_of_a": "8 of 8", "same_strongest_shell": true, "mean_change_in_the_largest_principal_value_percent": 6}, "r²SCAN": {"overlap_of_the_atoms'_spins": 0.98, "shells_with_the_same_sign_of_a": "8 of 8", "same_strongest_shell": true, "mean_change_in_the_largest_principal_value_percent": 12}, "PBEsol": {"overlap_of_the_atoms'_spins": 0.88, "shells_with_the_same_sign_of_a": "8 of 8", "same_strongest_shell": true, "mean_change_in_the_largest_principal_value_percent": 20}}, "host_crystal": {"space_group": "P6_3mc", "primitive_cell_Å": ["3.0779 0.0000 0.0000", "-1.5390 2.6655 0.0000", "0.0000 0.0000 10.0772"], "supercell_matrix": [[0, 4, 0], [2, -1, -1], [-5, -2, 0]], "nearest_image_Å": 12.3}, "run_times": ["a rough start in PBEsol or PBEsol+U, an HSE06 relaxation, and the couplings in HSE06 and then in the three other methods, and in PBEsol on a mesh, in VASP (160 atoms): 4,567 s on 16 vCPUs (AMD EPYC)."]}